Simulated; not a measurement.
{"formula": "CrBr2F2", "space_group": "Cmmm", "property": "relaxed structure and formation energy", "method": {"name": "r²SCAN+U+rVV10 (U = 1 eV on Cr)", "program": "dft", "known_error": "On oxides and halides with a U in our tests, it missed measured formation enthalpies by 0.03 eV per atom and volumes by 2% on average; but in 131 F-rich crystals, r²SCAN+rVV10, mostly without a U, made every volume smaller than the measured one, by 6% on average. Its competing phases and elements may have used any of our builds. Put on one zero, their energies agreed within 0.13 meV per atom in nine of ten, but about one magnetic run in fifty ended in another state."}, "notes": ["A learned potential took the relaxation's first steps, and DFT finished it. No distortion of lower symmetry was looked for, except any that an order of spins or orbitals brings, so the crystal may be unstable against one.", "The hull is built from a list of measured and predicted phases of these elements, in the same method. Most of those were relaxed by a learned potential and then loosely by DFT, which in a few left the potential's cell as it was.", "The energies of the metals with a U, and of O₂, F₂ and Cl₂, each have a shift that is fitted to measured formation enthalpies.", "In our tests on fluorides of Cr and Co, the method favoured the metal's higher valence by about 0.2 eV per metal atom, which bears on the energy above the hull.", "The formation energy is relative to Cr's fitted energy, solid Br₂ and F₂'s fitted energy.", "Our list of phases has no other structure of this formula, so none was compared.", "A non-collinear magnetic order, of which none was calculated, may be lower.", "Its gap is called direct or indirect in the zone of the magnetic cell, which is 4 times as large as the crystal's primitive cell and folds its bands.", "In our tests on five chlorides and bromides, the gap in r²SCAN with a U was up to 1.5 eV too narrow. We have tested no fluoride, whose gap may be several eV too narrow.", "r²SCAN+U+rVV10 can choose the wrong magnetic order, or give one to a crystal that really has none."], "caution": "Some of these results are doubtful; see the notes after them.", "structure": {"cell": {"a": 7.736, "b": 8.633, "c": 2.926}, "sites": [["Cr", "2a", 0, 0, 0], ["Br", "4i", 0, 0.2892, 0], ["F", "4h", 0.1609, 0, 0.5]], "relaxed_in": "r²SCAN+U+rVV10 (U = 1 eV on Cr)", "before_relaxation": {"source": "a calculated one, made by putting other elements into a structure from the Materials Project or the Crystallography Open Database and relaxing it with the learned potential PET-OMat", "space_group": "Cmmm", "cell": {"a": 8.974, "b": 9.434, "c": 2.963}, "sites": [["Cr", "2a", 0, 0, 0], ["Br", "4i", 0, 0.2707, 0], ["F", "4h", 0.1423, 0, 0.5]]}}, "values": {"formation_energy_eV_per_atom": -1.771, "energy_above_hull_meV_per_atom": 119, "band_gap_eV": 0.34, "gap_is_direct": false, "least_direct_gap_eV": 0.39, "density_g_per_cm3": 4.25, "volume_Å3_per_atom": 19.54, "magnetic_order": "antiferromagnetic", "kind_of_order_is_decided_in_this_method": true, "net_moment_μB_per_formula_unit": 0.0, "dimensions_of_bonding": 1, "is_polar": false, "nearest_neighbours_Å": {"Cr–F": 1.92, "Cr–Br": 2.5}, "neighbours": {"Cr": "4 F at 1.92 Å and 2 Br at 2.50 Å [CrF₄Br₂ octahedron, angles 81 to 99°]", "Br": "1 Cr at 2.50 Å and 2 Br at 2.93 Å", "F": "2 Cr at 1.92 Å (99° apart)"}, "shortest_distances_of_other_pairs_Å": {"Cr–Cr": 2.93}, "lowest_mixture_of_other_formulas": [{"formula": "CrF3", "space_group": "R-3c", "share_of_atoms": 0.533, "formation_energy_eV_per_atom": -3.045, "structure_is_from": "the Materials Project"}, {"formula": "CrBr3", "space_group": "R-3", "share_of_atoms": 0.267, "formation_energy_eV_per_atom": -0.996, "structure_is_from": "the Materials Project"}, {"formula": "Br2", "share_of_atoms": 0.2}], "energy_above_that_mixture_meV_per_atom": 119}, "notes_on_the_results": {"notes": ["Through its 2 Br and 4 F, Cr shares edges with 2 Cr.", "The strongest bonds, judged by their lengths, form chains, and the shortest contact between those is Br–F at 3.51 Å.", "In its magnetic order, a distortion shifts atoms by up to 0.01 Å, which is averaged out in the structure that is given.", "Occupations of the d shells' natural orbitals, out of 1 for each spin, with U = 1 eV on Cr: Cr, majority 0.98 × 2, 0.97, 0.37, 0.24 and minority 0.25, 0.19, 0.09, 0.08, 0.07.", "The electrons with a U may settle in several states, and this is the lowest that a search found in this cell."]}, "run_times": {"relaxation_and_ground_state": ["r²SCAN+U+rVV10 single point, 22 runs: from 6 s (5 atoms, 72 k-points, spin-polarised) to 16 s (20 atoms, 54 k-points, spin-polarised, light settings) on 4 vCPUs, summing to 3.6 min.", "r²SCAN+U+rVV10 single point, 5 runs (spin-polarised, light settings): from 5 s (10 atoms, 96 k-points) to 20 s (20 atoms, 64 k-points) on 16 vCPUs, summing to 46 s.", "r²SCAN+U+rVV10 search for the lowest filling of the orbitals, 2 runs (spin-polarised, light settings): 9 s (5 atoms, 45 k-points) and 18 s (20 atoms, 8 k-points) on 4 vCPUs.", "r²SCAN+U+rVV10 relaxation, 2 runs (5 atoms, spin-polarised): 19 s (288 k-points, 9 steps) and 24 s (400 k-points, 6 steps) on 4 vCPUs (Intel Xeon 6975P-C).", "r²SCAN+U+rVV10 relaxation, 4 runs (spin-polarised): from 10 s (20 atoms, 24 k-points, 6 steps) to 37 s (20 atoms, 54 k-points, 7 steps) on 16 vCPUs, summing to 87 s.", "r²SCAN+U+rVV10 relaxation (10 atoms, 480 k-points, spin-polarised, 4 steps): 4 s on one H100 GPU.", "r²SCAN+U+rVV10 relaxation, 2 runs (20 atoms, spin-polarised): 4.1 min (24 k-points, 10 steps) and 8.6 min (54 k-points, 9 steps) on 16 vCPUs (AMD EPYC).", "r²SCAN+U+rVV10 relaxation (20 atoms, 120 k-points, spin-polarised, 5 steps): 3.0 min on 32 vCPUs (AMD EPYC).", "r²SCAN+U+rVV10 single point (20 atoms, 120 k-points, spin-polarised): 1.7 min on 16 vCPUs (AMD EPYC).", "r²SCAN+U+rVV10 single point with band energies, 4 runs (20 atoms, 120 k-points, spin-polarised): from 12 s (bands at 10 k-points) to 39 s (bands at 119 k-points) on 16 vCPUs (AMD EPYC), summing to 1.8 min.", "r²SCAN+U+rVV10 single point with band energies (20 atoms, 120 k-points, bands at 15 k-points, spin-polarised): 49 s on 4 vCPUs (AMD EPYC).", "r²SCAN+U+rVV10 single point with band energies (20 atoms, 120 k-points, bands at 15 k-points, spin-polarised): 3 s on one H100 GPU.", "Together these used 6.9 vCPU-hours and 7 s of an H100."]}}